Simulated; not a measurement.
{"formula": "V6WRh", "space_group": "Cmmm", "property": "electric field gradients and quadrupole couplings", "method": {"name": "r²SCAN", "program": "dft", "known_error": "In our tests on 74 crystals, 83 quadrupole couplings of various elements lay typically 10% from the measured ones, and within 25% four times in five, though small ones can be far off."}, "notes": ["The gradients are for atoms at rest. Vzz is the tensor's principal value of largest size. A coupling is the size of eQVzz/h, for the isotope's tabulated quadrupole moment Q (Stone, IAEA, INDC(NDS)-0833, 2021). A site's number counts its element's sites in the structure's order.", "Spin–orbit coupling is left out, which can move the gradients at and beside W. In our tests it moved some heavy elements' by next to nothing, and Bi's in Bi₂Se₃ by over half.", "We haven't compared a gradient at W with measurement, so the known error doesn't cover it."], "caution": "Some of these results are doubtful; see the notes after them.", "values": {"sites": {"V1": {"Vzz_1e21_V_per_m2": -1.49, "asymmetry": 0.47, "Vzz_axis": "towards a neighbouring W", "isotope": "51V", "quadrupole_coupling_size_MHz": 1.87, "highest_NQR_line_MHz": 0.392}, "V2": {"Vzz_1e21_V_per_m2": -0.48, "asymmetry": 0.17, "Vzz_axis": "along c", "isotope": "51V", "quadrupole_coupling_size_MHz": 0.603, "highest_NQR_line_MHz": 0.129}, "V3": {"Vzz_1e21_V_per_m2": -1.67, "asymmetry": 0.04, "Vzz_axis": "along a", "isotope": "51V", "quadrupole_coupling_size_MHz": 2.1, "highest_NQR_line_MHz": 0.45}, "W": {"Vzz_1e21_V_per_m2": 19.8, "asymmetry": 0.08}, "Rh": {"Vzz_1e21_V_per_m2": -1.47, "asymmetry": 0.06}}}, "structure": {"cell": {"a": 6.008, "b": 8.528, "c": 4.226}, "sites": [["V", "4e", 0.25, 0.25, 0], ["V", "4h", 0.2462, 0, 0.5], ["V", "4j", 0, 0.249, 0.5], ["W", "2a", 0, 0, 0], ["Rh", "2b", 0.5, 0, 0]], "relaxed_in": "r²SCAN", "starting_structure": "a calculated one from the Alexandria database"}, "ground_state": {"method": "r²SCAN", "program": "dft", "energy_above_hull_meV_per_atom": 18, "magnetic_order": "none"}, "notes_on_the_results": {"notes": ["By Löwdin's projections, V1's d orbitals hold 3.96 electrons, and dxy + dx²−y² − (dxz + dyz)/2 − dz² is −0.07, with z along the axis of Vzz; V2's d orbitals hold 3.96 electrons, and dxy + dx²−y² − (dxz + dyz)/2 − dz² is +0.11, with z along the axis of Vzz; V3's d orbitals hold 4.02 electrons, and dxy + dx²−y² − (dxz + dyz)/2 − dz² is −0.01, with z along the axis of Vzz. These counts move charge from anions to cations, so they compare only between sites with like neighbours, and to about 0.03 electron. A positive imbalance makes Vzz more positive, but uneven p orbitals, which aren't counted, often outweigh it.", "At W and Rh, a coarser mesh of k-points may change the gradient by up to a quarter, or by 0.04 × 10²¹ V/m² where it is small."]}, "run_times": {"this_property": ["r²SCAN single point with electric field gradients, 2 runs (8 atoms): 13 s (1,728 k-points) and 24 s (3,920 k-points) on 16 vCPUs (AMD EPYC).", "r²SCAN single point (8 atoms, 768 k-points): 30 s on 4 vCPUs (AMD EPYC).", "Together these used 12 vCPU-minutes."]}}